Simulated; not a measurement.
{"series": "A free film of Hf0.5Zr0.5O2 with faces that come from the fluorite cube's {110}, 8 layers of cations thick, at -1.5% biaxial strain, bare", "what_changes": "the phase and its face", "about": "These values are gathered from the members' own records, and the series may have further members that aren't given here. A pair of members is compared in the methods that have both. The methods disagree on it if two put it in opposite orders, each by more than any stated margin, and it's otherwise too close to tell if one is within that margin. Signs are counted likewise. A percentage is null where the mean size is within the margin. Agreement between methods doesn't show that they're right.", "quantities": [{"quantity": "the mean surface energy of its two faces, in J/m²", "methods_and_checks": ["Single points, in VASP unless another code is named, on r²SCAN+rVV10 structures that the learned potential PET-MAD searched, at 0 K with static nuclei. One-shot HSE06 is HSE06's energy and levels on r²SCAN+rVV10's orbitals, without self-consistency. r²SCAN+rVV10's bare surface energies, as means over Wulff shapes, against 17 measured on oxides, nearly all by calorimetry on powders: 28% off on average (our mark is 25%), and 7 are too large in size; the changes between them are 79% off (mark 50%), and 37 of 49 go the right way. This missed our marks. The measurements disagree too: monoclinic ZrO2 has 3.45 J/m² by its heat of solution (Radha et al., 2009), and 1.93 by that of adsorbing water (Drazin and Castro, 2015). r²SCAN+rVV10's shifts of the outer atoms, against 18 from diffraction on TiO2, Al2O3, MgO and ZnO: 64% off on average (our mark is 40%), and 12 are too large in size; 16 of 18 have the right sign. This missed our marks. A search with twice the effort, from another seed, found a lower form, by over 0.02 J/m², in 0 of 40 bare films that keep their phase. The largest gain was 0.00 J/m², or 0% of their mean surface energy. The records give the forms so found, but a film with no such start may have missed as much."], "members": [{"member": "monoclinic (P2₁/c), (-101)", "r²SCAN+rVV10": 1.756, "r²SCAN": 1.51, "PBEsol": 1.426, "LDA": 1.674, "one-shot HSE06": 1.378, "HSE06": 1.372}, {"member": "monoclinic (P2₁/c), (011)", "r²SCAN+rVV10": 1.915, "r²SCAN": 1.679, "PBEsol": 1.583, "LDA": 1.839, "one-shot HSE06": 1.569, "HSE06": 1.567}, {"member": "monoclinic (P2₁/c), (110)", "r²SCAN+rVV10": 1.885, "r²SCAN": 1.646, "PBEsol": 1.513, "LDA": 1.704, "one-shot HSE06": 1.501, "HSE06": 1.496}, {"member": "polar orthorhombic (Pca2₁), (011)", "note": "A film that we count as having left this phase is 0.46 J/m² lower in r²SCAN+rVV10. Its faces have over 11 μC/cm² of uncancelled charge. Any faces with which it leaves its phase are passed over, so its faces needn't be those that it has at other thicknesses."}, {"member": "polar orthorhombic (Pca2₁), (101)", "note": "A film that we count as having left this phase is 0.16 J/m² lower in r²SCAN+rVV10. Its faces have over 11 μC/cm² of uncancelled charge. Any faces with which it leaves its phase are passed over, so its faces needn't be those that it has at other thicknesses."}, {"member": "polar orthorhombic (Pca2₁), (110)", "r²SCAN+rVV10": 2.052, "r²SCAN": 1.804, "PBEsol": 1.669, "LDA": 1.867, "one-shot HSE06": 1.669, "HSE06": 1.666}, {"member": "tetragonal (P4₂/nmc), (100)", "note": "It has left its phase, as it was cut."}, {"member": "tetragonal (P4₂/nmc), (112)", "r²SCAN+rVV10": 1.926, "r²SCAN": 1.649, "PBEsol": 1.575, "LDA": 1.88, "one-shot HSE06": 1.527, "HSE06": 1.527}], "agreement": {"margin": 0.02, "all methods": {"on_each_member's_sign": {"agree": 5, "disagree": 0}, "on_each_pair's_order": {"agree": 7, "disagree": 1, "too_close_to_tell": 2}}, "r²SCAN against r²SCAN+rVV10": {"on_each_member's_sign": {"agree": 5, "disagree": 0}, "on_each_pair's_order": {"agree": 8, "disagree": 0, "too_close_to_tell": 2}, "mean_difference": -0.249, "mean_absolute_difference_as_percent_of_the_mean_size": 13.1, "mean_absolute_difference_in_changes_between_members_as_percent_of_their_mean_size": 14.4}, "PBEsol against r²SCAN+rVV10": {"on_each_member's_sign": {"agree": 5, "disagree": 0}, "on_each_pair's_order": {"agree": 9, "disagree": 0, "too_close_to_tell": 1}, "mean_difference": -0.354, "mean_absolute_difference_as_percent_of_the_mean_size": 18.5, "mean_absolute_difference_in_changes_between_members_as_percent_of_their_mean_size": 23.1}, "LDA against r²SCAN+rVV10": {"on_each_member's_sign": {"agree": 5, "disagree": 0}, "on_each_pair's_order": {"agree": 8, "disagree": 0, "too_close_to_tell": 2}, "mean_difference": -0.114, "mean_absolute_difference_as_percent_of_the_mean_size": 6.0, "mean_absolute_difference_in_changes_between_members_as_percent_of_their_mean_size": 60.5}, "one-shot HSE06 against r²SCAN+rVV10": {"on_each_member's_sign": {"agree": 5, "disagree": 0}, "on_each_pair's_order": {"agree": 9, "disagree": 0, "too_close_to_tell": 1}, "mean_difference": -0.378, "mean_absolute_difference_as_percent_of_the_mean_size": 19.8, "mean_absolute_difference_in_changes_between_members_as_percent_of_their_mean_size": 17.7}, "HSE06 against r²SCAN+rVV10": {"on_each_member's_sign": {"agree": 5, "disagree": 0}, "on_each_pair's_order": {"agree": 9, "disagree": 0, "too_close_to_tell": 1}, "mean_difference": -0.381, "mean_absolute_difference_as_percent_of_the_mean_size": 20.0, "mean_absolute_difference_in_changes_between_members_as_percent_of_their_mean_size": 16.9}}}, {"quantity": "the film's energy over the compound's usual crystal, in meV per cation", "methods_and_checks": ["Single points, in VASP unless another code is named, on r²SCAN+rVV10 structures that the learned potential PET-MAD searched, at 0 K with static nuclei. One-shot HSE06 is HSE06's energy and levels on r²SCAN+rVV10's orbitals, without self-consistency. r²SCAN+rVV10's bare surface energies, as means over Wulff shapes, against 17 measured on oxides, nearly all by calorimetry on powders: 28% off on average (our mark is 25%), and 7 are too large in size; the changes between them are 79% off (mark 50%), and 37 of 49 go the right way. This missed our marks. The measurements disagree too: monoclinic ZrO2 has 3.45 J/m² by its heat of solution (Radha et al., 2009), and 1.93 by that of adsorbing water (Drazin and Castro, 2015). r²SCAN+rVV10's shifts of the outer atoms, against 18 from diffraction on TiO2, Al2O3, MgO and ZnO: 64% off on average (our mark is 40%), and 12 are too large in size; 16 of 18 have the right sign. This missed our marks. A search with twice the effort, from another seed, found a lower form, by over 0.02 J/m², in 0 of 40 bare films that keep their phase. The largest gain was 0.00 J/m², or 0% of their mean surface energy. The records give the forms so found, but a film with no such start may have missed as much."], "members": [{"member": "monoclinic (P2₁/c), (-101)", "r²SCAN+rVV10": 483.5, "r²SCAN": 420.2, "PBEsol": 388.9, "LDA": 439.5, "one-shot HSE06": 377.7, "HSE06": 375.9}, {"member": "monoclinic (P2₁/c), (011)", "r²SCAN+rVV10": 561.1, "r²SCAN": 501.2, "PBEsol": 465.2, "LDA": 522.1, "one-shot HSE06": 467.6, "HSE06": 467.2}, {"member": "monoclinic (P2₁/c), (110)", "r²SCAN+rVV10": 562.0, "r²SCAN": 500.9, "PBEsol": 453.3, "LDA": 491.5, "one-shot HSE06": 455.8, "HSE06": 454.7}, {"member": "polar orthorhombic (Pca2₁), (011)", "note": "A film that we count as having left this phase is 0.46 J/m² lower in r²SCAN+rVV10. Its faces have over 11 μC/cm² of uncancelled charge. Any faces with which it leaves its phase are passed over, so its faces needn't be those that it has at other thicknesses.", "r²SCAN+rVV10": 653.4, "r²SCAN": 600.5, "PBEsol": 554.1, "LDA": 590.8, "one-shot HSE06": 565.9, "HSE06": 564.9}, {"member": "polar orthorhombic (Pca2₁), (101)", "note": "A film that we count as having left this phase is 0.16 J/m² lower in r²SCAN+rVV10. Its faces have over 11 μC/cm² of uncancelled charge. Any faces with which it leaves its phase are passed over, so its faces needn't be those that it has at other thicknesses.", "r²SCAN+rVV10": 688.3, "r²SCAN": 635.4, "PBEsol": 597.1, "LDA": 642.6, "one-shot HSE06": 603.9, "HSE06": 602.6}, {"member": "polar orthorhombic (Pca2₁), (110)", "r²SCAN+rVV10": 633.0, "r²SCAN": 586.7, "PBEsol": 538.2, "LDA": 561.1, "one-shot HSE06": 554.0, "HSE06": 553.5}, {"member": "tetragonal (P4₂/nmc), (100)", "note": "It has left its phase, as it was cut.", "r²SCAN+rVV10": 562.8, "r²SCAN": 507.0, "PBEsol": 457.9, "LDA": 495.1, "one-shot HSE06": 470.0, "HSE06": 467.8}, {"member": "tetragonal (P4₂/nmc), (112)", "r²SCAN+rVV10": 644.9, "r²SCAN": 591.1, "PBEsol": 555.5, "LDA": 604.1, "one-shot HSE06": 563.2, "HSE06": 561.8}], "agreement": {"margin": 3.0, "all methods": {"on_each_member's_sign": {"agree": 8, "disagree": 0}, "on_each_pair's_order": {"agree": 24, "disagree": 2, "too_close_to_tell": 2}}, "r²SCAN against r²SCAN+rVV10": {"on_each_member's_sign": {"agree": 8, "disagree": 0}, "on_each_pair's_order": {"agree": 25, "disagree": 0, "too_close_to_tell": 3}, "mean_difference": -55.7, "mean_absolute_difference_as_percent_of_the_mean_size": 9.3, "mean_absolute_difference_in_changes_between_members_as_percent_of_their_mean_size": 8.3}, "PBEsol against r²SCAN+rVV10": {"on_each_member's_sign": {"agree": 8, "disagree": 0}, "on_each_pair's_order": {"agree": 24, "disagree": 0, "too_close_to_tell": 4}, "mean_difference": -97.3, "mean_absolute_difference_as_percent_of_the_mean_size": 16.3, "mean_absolute_difference_in_changes_between_members_as_percent_of_their_mean_size": 9.9}, "LDA against r²SCAN+rVV10": {"on_each_member's_sign": {"agree": 8, "disagree": 0}, "on_each_pair's_order": {"agree": 24, "disagree": 1, "too_close_to_tell": 3}, "mean_difference": -55.3, "mean_absolute_difference_as_percent_of_the_mean_size": 9.2, "mean_absolute_difference_in_changes_between_members_as_percent_of_their_mean_size": 21.1}, "one-shot HSE06 against r²SCAN+rVV10": {"on_each_member's_sign": {"agree": 8, "disagree": 0}, "on_each_pair's_order": {"agree": 24, "disagree": 0, "too_close_to_tell": 4}, "mean_difference": -91.4, "mean_absolute_difference_as_percent_of_the_mean_size": 15.3, "mean_absolute_difference_in_changes_between_members_as_percent_of_their_mean_size": 15.5}, "HSE06 against r²SCAN+rVV10": {"on_each_member's_sign": {"agree": 8, "disagree": 0}, "on_each_pair's_order": {"agree": 25, "disagree": 0, "too_close_to_tell": 3}, "mean_difference": -92.6, "mean_absolute_difference_as_percent_of_the_mean_size": 15.5, "mean_absolute_difference_in_changes_between_members_as_percent_of_their_mean_size": 15.9}}}, {"quantity": "the film's gap, in eV", "methods_and_checks": ["Single points, in VASP unless another code is named, on r²SCAN+rVV10 structures that the learned potential PET-MAD searched, at 0 K with static nuclei. One-shot HSE06 is HSE06's energy and levels on r²SCAN+rVV10's orbitals, without self-consistency. The crystals' ionisation energies in HSE06, one-shot or self-consistent, against 9 from photoemission on oxides and GaN: 7% off on average (our mark is 10%), and 3 are too large in size; the changes between them are 71% off (mark 50%), and 24 of 27 go the right way. This missed our marks. A search with twice the effort, from another seed, found a lower form, by over 0.02 J/m², in 0 of 40 bare films that keep their phase. The largest gain was 0.00 J/m², or 0% of their mean surface energy. The records give the forms so found, but a film with no such start may have missed as much. One-shot gaps are wider than self-consistent ones by 10% in TiO2, 32% in CeO2, and within 5% of them in our other compounds that had both."], "members": [{"member": "monoclinic (P2₁/c), (-101)", "r²SCAN+rVV10": 4.15, "one-shot HSE06": 5.37, "HSE06": 5.27}, {"member": "monoclinic (P2₁/c), (011)", "r²SCAN+rVV10": 4.28, "one-shot HSE06": 5.49, "HSE06": 5.38}, {"member": "monoclinic (P2₁/c), (110)", "r²SCAN+rVV10": 4.07, "one-shot HSE06": 5.19, "HSE06": 5.06}, {"member": "polar orthorhombic (Pca2₁), (011)", "note": "A film that we count as having left this phase is 0.46 J/m² lower in r²SCAN+rVV10. Its faces have over 11 μC/cm² of uncancelled charge. Any faces with which it leaves its phase are passed over, so its faces needn't be those that it has at other thicknesses.", "r²SCAN+rVV10": 2.7, "one-shot HSE06": 3.8, "HSE06": 3.54}, {"member": "polar orthorhombic (Pca2₁), (101)", "note": "A film that we count as having left this phase is 0.16 J/m² lower in r²SCAN+rVV10. Its faces have over 11 μC/cm² of uncancelled charge. Any faces with which it leaves its phase are passed over, so its faces needn't be those that it has at other thicknesses.", "r²SCAN+rVV10": 2.55, "one-shot HSE06": 3.66, "HSE06": 3.39}, {"member": "polar orthorhombic (Pca2₁), (110)", "r²SCAN+rVV10": 3.92, "one-shot HSE06": 5.12, "HSE06": 4.99}, {"member": "tetragonal (P4₂/nmc), (100)", "note": "It has left its phase, as it was cut.", "r²SCAN+rVV10": 3.91, "one-shot HSE06": 5.09, "HSE06": 4.99}, {"member": "tetragonal (P4₂/nmc), (112)", "r²SCAN+rVV10": 3.79, "one-shot HSE06": 5.02, "HSE06": 4.9}], "agreement": {"margin": 0.05, "all methods": {"on_each_member's_sign": {"agree": 8, "disagree": 0}, "on_each_pair's_order": {"agree": 27, "disagree": 0, "too_close_to_tell": 1}}, "one-shot HSE06 against r²SCAN+rVV10": {"on_each_member's_sign": {"agree": 8, "disagree": 0}, "on_each_pair's_order": {"agree": 27, "disagree": 0, "too_close_to_tell": 1}, "mean_difference": 1.17, "mean_absolute_difference_as_percent_of_the_mean_size": 31.9, "mean_absolute_difference_in_changes_between_members_as_percent_of_their_mean_size": 8.7}, "HSE06 against r²SCAN+rVV10": {"on_each_member's_sign": {"agree": 8, "disagree": 0}, "on_each_pair's_order": {"agree": 27, "disagree": 0, "too_close_to_tell": 1}, "mean_difference": 1.02, "mean_absolute_difference_as_percent_of_the_mean_size": 27.7, "mean_absolute_difference_in_changes_between_members_as_percent_of_their_mean_size": 18.1}}}, {"quantity": "the crystal's ionisation energy through the film's faces, as their mean, in eV", "methods_and_checks": ["Single points, in VASP unless another code is named, on r²SCAN+rVV10 structures that the learned potential PET-MAD searched, at 0 K with static nuclei. One-shot HSE06 is HSE06's energy and levels on r²SCAN+rVV10's orbitals, without self-consistency. The crystals' ionisation energies in HSE06, one-shot or self-consistent, against 9 from photoemission on oxides and GaN: 7% off on average (our mark is 10%), and 3 are too large in size; the changes between them are 71% off (mark 50%), and 24 of 27 go the right way. This missed our marks. A search with twice the effort, from another seed, found a lower form, by over 0.02 J/m², in 0 of 40 bare films that keep their phase. The largest gain was 0.00 J/m², or 0% of their mean surface energy. The records give the forms so found, but a film with no such start may have missed as much. One-shot gaps are wider than self-consistent ones by 10% in TiO2, 32% in CeO2, and within 5% of them in our other compounds that had both."], "members": [{"member": "monoclinic (P2₁/c), (-101)", "r²SCAN+rVV10": 6.81, "one-shot HSE06": 7.55, "HSE06": 7.51}, {"member": "monoclinic (P2₁/c), (011)", "r²SCAN+rVV10": 7.29, "one-shot HSE06": 8.02, "HSE06": 7.99}, {"member": "monoclinic (P2₁/c), (110)", "r²SCAN+rVV10": 6.25, "one-shot HSE06": 6.98, "HSE06": 6.91}, {"member": "polar orthorhombic (Pca2₁), (011)", "note": "A film that we count as having left this phase is 0.46 J/m² lower in r²SCAN+rVV10. Its faces have over 11 μC/cm² of uncancelled charge. Any faces with which it leaves its phase are passed over, so its faces needn't be those that it has at other thicknesses."}, {"member": "polar orthorhombic (Pca2₁), (101)", "note": "A film that we count as having left this phase is 0.16 J/m² lower in r²SCAN+rVV10. Its faces have over 11 μC/cm² of uncancelled charge. Any faces with which it leaves its phase are passed over, so its faces needn't be those that it has at other thicknesses."}, {"member": "polar orthorhombic (Pca2₁), (110)", "r²SCAN+rVV10": 6.15, "one-shot HSE06": 6.9, "HSE06": 6.83}, {"member": "tetragonal (P4₂/nmc), (100)", "note": "It has left its phase, as it was cut."}, {"member": "tetragonal (P4₂/nmc), (112)", "r²SCAN+rVV10": 7.31, "one-shot HSE06": 8.03, "HSE06": 8.02}], "agreement": {"margin": 0.05, "all methods": {"on_each_member's_sign": {"agree": 5, "disagree": 0}, "on_each_pair's_order": {"agree": 9, "disagree": 0, "too_close_to_tell": 1}}, "one-shot HSE06 against r²SCAN+rVV10": {"on_each_member's_sign": {"agree": 5, "disagree": 0}, "on_each_pair's_order": {"agree": 9, "disagree": 0, "too_close_to_tell": 1}, "mean_difference": 0.734, "mean_absolute_difference_as_percent_of_the_mean_size": 10.9, "mean_absolute_difference_in_changes_between_members_as_percent_of_their_mean_size": 2.1}, "HSE06 against r²SCAN+rVV10": {"on_each_member's_sign": {"agree": 5, "disagree": 0}, "on_each_pair's_order": {"agree": 9, "disagree": 0, "too_close_to_tell": 1}, "mean_difference": 0.69, "mean_absolute_difference_as_percent_of_the_mean_size": 10.2, "mean_absolute_difference_in_changes_between_members_as_percent_of_their_mean_size": 3.6}}}, {"quantity": "the mean surface stress, in N/m", "methods_and_checks": ["Single points, in VASP unless another code is named, on r²SCAN+rVV10 structures that the learned potential PET-MAD searched, at 0 K with static nuclei. One-shot HSE06 is HSE06's energy and levels on r²SCAN+rVV10's orbitals, without self-consistency. It hasn't been checked against measurements. A search with twice the effort, from another seed, found a lower form, by over 0.02 J/m², in 0 of 40 bare films that keep their phase. The largest gain was 0.00 J/m², or 0% of their mean surface energy. The records give the forms so found, but a film with no such start may have missed as much."], "members": [{"member": "monoclinic (P2₁/c), (-101)", "r²SCAN+rVV10": 3.22}, {"member": "monoclinic (P2₁/c), (011)", "r²SCAN+rVV10": 2.82}, {"member": "monoclinic (P2₁/c), (110)", "r²SCAN+rVV10": -1.1}, {"member": "polar orthorhombic (Pca2₁), (011)", "note": "A film that we count as having left this phase is 0.46 J/m² lower in r²SCAN+rVV10. Its faces have over 11 μC/cm² of uncancelled charge. Any faces with which it leaves its phase are passed over, so its faces needn't be those that it has at other thicknesses."}, {"member": "polar orthorhombic (Pca2₁), (101)", "note": "A film that we count as having left this phase is 0.16 J/m² lower in r²SCAN+rVV10. Its faces have over 11 μC/cm² of uncancelled charge. Any faces with which it leaves its phase are passed over, so its faces needn't be those that it has at other thicknesses."}, {"member": "polar orthorhombic (Pca2₁), (110)", "r²SCAN+rVV10": -0.99}, {"member": "tetragonal (P4₂/nmc), (100)", "note": "It has left its phase, as it was cut."}, {"member": "tetragonal (P4₂/nmc), (112)", "r²SCAN+rVV10": 3.47}]}, {"quantity": "the vacuum's level beside the polarisation's negative face, over that beside its positive one, in eV", "methods_and_checks": ["Single points, in VASP unless another code is named, on r²SCAN+rVV10 structures that the learned potential PET-MAD searched, at 0 K with static nuclei. One-shot HSE06 is HSE06's energy and levels on r²SCAN+rVV10's orbitals, without self-consistency. It hasn't been checked against measurements. A search with twice the effort, from another seed, found a lower form, by over 0.02 J/m², in 0 of 40 bare films that keep their phase. The largest gain was 0.00 J/m², or 0% of their mean surface energy. The records give the forms so found, but a film with no such start may have missed as much."], "members": [{"member": "polar orthorhombic (Pca2₁), (011)", "note": "A film that we count as having left this phase is 0.46 J/m² lower in r²SCAN+rVV10. Its faces have over 11 μC/cm² of uncancelled charge. Any faces with which it leaves its phase are passed over, so its faces needn't be those that it has at other thicknesses.", "r²SCAN+rVV10": 2.03, "r²SCAN": 2.04, "PBEsol": 1.86, "LDA": 1.85}, {"member": "polar orthorhombic (Pca2₁), (101)", "note": "A film that we count as having left this phase is 0.16 J/m² lower in r²SCAN+rVV10. Its faces have over 11 μC/cm² of uncancelled charge. Any faces with which it leaves its phase are passed over, so its faces needn't be those that it has at other thicknesses.", "r²SCAN+rVV10": 2.58, "r²SCAN": 2.58, "PBEsol": 2.35, "LDA": 2.36}], "agreement": {"margin": 0.05, "all methods": {"on_each_member's_sign": {"agree": 2, "disagree": 0}, "on_each_pair's_order": {"agree": 1, "disagree": 0}}, "r²SCAN against r²SCAN+rVV10": {"on_each_member's_sign": {"agree": 2, "disagree": 0}, "on_each_pair's_order": {"agree": 1, "disagree": 0}, "mean_difference": 0.005, "mean_absolute_difference_as_percent_of_the_mean_size": 0.2, "mean_absolute_difference_in_changes_between_members_as_percent_of_their_mean_size": 1.8}, "PBEsol against r²SCAN+rVV10": {"on_each_member's_sign": {"agree": 2, "disagree": 0}, "on_each_pair's_order": {"agree": 1, "disagree": 0}, "mean_difference": -0.2, "mean_absolute_difference_as_percent_of_the_mean_size": 8.7, "mean_absolute_difference_in_changes_between_members_as_percent_of_their_mean_size": 10.9}, "LDA against r²SCAN+rVV10": {"on_each_member's_sign": {"agree": 2, "disagree": 0}, "on_each_pair's_order": {"agree": 1, "disagree": 0}, "mean_difference": -0.2, "mean_absolute_difference_as_percent_of_the_mean_size": 8.7, "mean_absolute_difference_in_changes_between_members_as_percent_of_their_mean_size": 7.3}}}, {"quantity": "the polar shift in the film's middle, as a percentage of the crystal's", "methods_and_checks": ["Single points, in VASP unless another code is named, on r²SCAN+rVV10 structures that the learned potential PET-MAD searched, at 0 K with static nuclei. One-shot HSE06 is HSE06's energy and levels on r²SCAN+rVV10's orbitals, without self-consistency. It hasn't been checked against measurements. A search with twice the effort, from another seed, found a lower form, by over 0.02 J/m², in 0 of 40 bare films that keep their phase. The largest gain was 0.00 J/m², or 0% of their mean surface energy. The records give the forms so found, but a film with no such start may have missed as much."], "members": [{"member": "polar orthorhombic (Pca2₁), (011)", "note": "A film that we count as having left this phase is 0.46 J/m² lower in r²SCAN+rVV10. Its faces have over 11 μC/cm² of uncancelled charge. Any faces with which it leaves its phase are passed over, so its faces needn't be those that it has at other thicknesses.", "r²SCAN+rVV10": 38.0}, {"member": "polar orthorhombic (Pca2₁), (101)", "note": "A film that we count as having left this phase is 0.16 J/m² lower in r²SCAN+rVV10. Its faces have over 11 μC/cm² of uncancelled charge. Any faces with which it leaves its phase are passed over, so its faces needn't be those that it has at other thicknesses.", "r²SCAN+rVV10": 65.0}, {"member": "polar orthorhombic (Pca2₁), (110)", "r²SCAN+rVV10": 97.0}]}]}